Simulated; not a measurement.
{"material": "amorphous Al₈₅W₁₅ oxide", "family": "optical oxide films and glasses", "design": {"base": "Al", "second": "W", "second_percent": 15, "third": null, "third_percent": 0, "fourth": null, "fourth_percent": 0}, "nominal_atomic_percent": {"Al": 31.19, "O": 63.3, "W": 5.5}, "method": "One cell of this glass, which learned potentials quenched from the melt and DFT then relaxed. One cell's values scatter about the glass's. Springs kept the hot anions from pairing. So fast a quench leaves more disorder than a real glass has, and the composition may really crystallise or unmix. VASP then calculated the cells in r²SCAN+rVV10 at one k-point, without spin. A cell counts as relaxed if no force is over 0.15 eV/Å. A learned potential proposes how the ions follow a strain or a field, and directions in which it slides are pinned. That can leave one cell's modulus a fifth too high. The moduli are Voigt's averages, an upper bound. Neighbours are counted within 1.32 times the cation's usual distance to its three nearest anions, and their means are over the cations. The mean bond length averages each kind of bond's median. The formation energy is from the elements' crystals and molecules, whose runs had their own cutoff and k-meshes, with no correction. The electrons' responses are plain r²SCAN's. The spectrum is of independent electrons on a finer mesh, with the empty bands raised by HSE06's shift. Tauc's line is fitted where α is 30,000 to 200,000 per cm, and no gap is given where it ends well below the cells' lowest transitions. The index is at 633 nm, from ε∞ in a finite field, with that spectrum's dispersion.", "check_against_measurements": {"summary": "Against measurements on dense films and bulk glasses of oxides and oxynitrides, this method's mean error, and its root-mean-square error in a change, were: density 1% low and 5% (45 cases); Young's modulus 18% low and 21% (29 cases); index 1% high and 3% (34 cases); dielectric constant κ 3% low and 37% (76 cases); Tauc gap 13% low and 23% (31 cases, and 1 with no value). Over amorphous materials of all sorts, they were 1% high and 2% for 50 bond lengths, and 1% high and 13% for 53 coordination numbers. No formation energy or thermal conductivity was compared.", "properties": {"density": {"bar": "met", "least_change_taken_as_resolved": "12%"}, "Young's modulus": {"bar": "missed, with an error in a change of 21% (23% among films), against a bar of 11% and 64% for predicting no change", "least_change_taken_as_resolved": "26%"}, "refractive index": {"bar": "missed, with an error in a change of 4.1% among films, against a bar of 3.5% and 19% for predicting no change", "least_change_taken_as_resolved": "7%"}, "dielectric constant κ": {"bar": "missed, with an error in a change of 37% (45% among films), against a bar of 15% and 90% for predicting no change", "least_change_taken_as_resolved": "57%"}, "Tauc gap": {"bar": "missed, with an error in a change of 23%, against a bar of 9% and 39% for predicting no change", "least_change_taken_as_resolved": "26%"}, "mean bond length": {"bar": "missed, with an error in a change of 2.7% among films, against a bar of 2% and 22% for predicting no change", "least_change_taken_as_resolved": "4%"}, "mean coordination number": {"bar": "missed, with an error in a change of 13% (15% among films), against a bar of 10% and 69% for predicting no change", "least_change_taken_as_resolved": "17%"}}}, "atoms_in_the_cell": {"Al": 32, "O": 66, "W": 6}, "density_g_per_cm3": 4.082, "youngs_modulus_gpa": 115.047, "mean_coordination": 4.711, "mean_bond_length_angstrom": 1.817, "formation_energy_ev_per_atom": -2.97, "static_dielectric_constant": 8.845, "refractive_index": 1.768, "tauc_gap_ev": 4.578, "bulk_modulus_gpa": 88.037, "shear_modulus_gpa": 44.863, "electronic_dielectric_constant": 3.034, "hse06_gap_between_levels_at_gamma_ev": 4.053, "failures": [], "structure_from_the_learned_potential": {"cubic_cell_side_angstrom": 10.727, "positions_angstrom": {"Al": [[9.838, 5.422, 9.034], [9.851, 3.48, 4.105], [9.431, 0.339, 4.173], [0.082, 6.825, 4.124], [9.702, 9.033, 9.685], [7.047, 8.901, 7.951], [7.308, 2.44, 2.457], [7.944, 10.642, 10.657], [0.026, 1.032, 9.518], [8.886, 8.287, 1.834], [7.322, 10.448, 2.46], [5.069, 0.596, 0.735], [8.977, 1.9, 6.885], [8.346, 6.467, 6.397], [3.211, 1.549, 9.196], [6.81, 0.293, 5.437], [3.103, 5.52, 0.427], [0.481, 1.788, 1.806], [1.727, 9.67, 8.055], [3.21, 4.548, 5.3], [4.335, 6.184, 3.693], [0.64, 3.876, 10.71], [4.634, 9.416, 3.424], [4.996, 3.295, 0.81], [1.575, 4.837, 2.69], [5.691, 8.12, 5.55], [4.986, 2.305, 3.988], [6.259, 0.938, 8.384], [4.292, 2.213, 6.639], [0.052, 7.475, 7.297], [6.267, 4.541, 5.541], [0.258, 6.912, 0.889]], "O": [[9.638, 7.865, 0.212], [10.238, 1.797, 3.301], [0.175, 4.999, 3.804], [4.747, 5.456, 5.274], [10.12, 1.316, 7.998], [3.25, 10.176, 4.275], [10.319, 7.386, 2.527], [6.201, 3.583, 4.036], [9.165, 6.784, 8.006], [1.764, 4.556, 6.258], [7.403, 5.842, 4.477], [6.11, 9.586, 4.617], [5.773, 8.363, 9.048], [5.356, 1.325, 5.423], [5.243, 2.013, 2.195], [0.317, 10.375, 4.655], [7.369, 1.063, 3.714], [0.757, 6.166, 8.282], [5.507, 10.255, 2.148], [7.412, 2.213, 7.876], [4.644, 7.797, 4.133], [2.203, 10.616, 6.639], [5.562, 6.003, 2.502], [1.16, 3.428, 1.8], [1.757, 0.409, 9.305], [2.243, 4.413, 10.072], [0.112, 8.947, 8.404], [1.481, 7.933, 4.25], [1.49, 0.305, 1.715], [2.813, 5.334, 3.788], [3.01, 8.657, 8.757], [9.806, 10.614, 10.497], [1.758, 6.088, 1.464], [8.257, 4.558, 9.211], [3.572, 2.865, 5.023], [7.803, 1.136, 1.318], [8.525, 3.776, 2.96], [5.416, 3.613, 6.93], [4.554, 7.765, 6.823], [5.74, 3.477, 9.835], [3.813, 10.162, 0.046], [3.295, 5.733, 8.058], [1.355, 8.369, 0.251], [1.513, 8.323, 6.635], [6.687, 3.9, 1.447], [6.311, 0.501, 10.102], [6.534, 10.389, 7.174], [7.194, 7.833, 6.497], [7.516, 4.936, 6.729], [3.982, 1.914, 0.034], [3.234, 8.792, 2.216], [0.227, 3.904, 8.794], [3.954, 6.773, 10.351], [8.595, 0.513, 5.754], [0.078, 2.197, 0.109], [8.032, 6.613, 1.902], [2.791, 2.858, 7.972], [9.46, 3.116, 5.717], [9.938, 6.982, 5.663], [4.536, 1.169, 8.075], [7.642, 9.309, 1.083], [5.832, 5.808, 8.565], [3.895, 4.43, 1.46], [10.416, 5.396, 0.042], [8.146, 9.521, 9.107], [8.837, 9.685, 3.17]], "W": [[7.203, 5.295, 2.691], [6.637, 4.24, 8.477], [1.789, 9.534, 5.154], [4.301, 7.425, 8.638], [1.893, 4.59, 8.08], [2.382, 9.631, 0.952]]}}, "structure_relaxed_by_dft": {"cubic_cell_side_angstrom": 10.713, "positions_angstrom": {"Al": [[9.808, 5.424, 9.03], [9.851, 3.481, 4.099], [9.416, 0.348, 4.17], [0.099, 6.822, 4.116], [9.689, 9.009, 9.676], [7.046, 8.88, 7.944], [7.305, 2.437, 2.453], [7.943, 10.634, 10.645], [0.033, 1.008, 9.506], [8.871, 8.272, 1.84], [7.314, 10.434, 2.46], [5.065, 0.577, 0.711], [8.968, 1.905, 6.88], [8.329, 6.454, 6.359], [3.202, 1.54, 9.18], [6.808, 0.295, 5.425], [3.101, 5.505, 0.432], [0.477, 1.776, 1.799], [1.737, 9.629, 8.037], [3.198, 4.543, 5.305], [4.302, 6.2, 3.699], [0.629, 3.865, 10.692], [4.628, 9.414, 3.407], [4.981, 3.285, 0.814], [1.585, 4.82, 2.68], [5.687, 8.131, 5.544], [4.981, 2.305, 3.982], [6.256, 0.93, 8.363], [4.273, 2.205, 6.631], [0.046, 7.475, 7.276], [6.256, 4.552, 5.539], [0.259, 6.905, 0.889]], "O": [[9.614, 7.841, 0.214], [10.22, 1.8, 3.295], [0.176, 4.994, 3.79], [4.733, 5.454, 5.268], [10.092, 1.305, 8.0], [3.264, 10.2, 4.253], [10.317, 7.385, 2.525], [6.196, 3.593, 4.031], [9.145, 6.778, 7.986], [1.741, 4.544, 6.246], [7.399, 5.842, 4.501], [6.115, 9.583, 4.593], [5.781, 8.362, 9.064], [5.366, 1.338, 5.423], [5.244, 2.013, 2.198], [0.322, 10.393, 4.656], [7.376, 1.068, 3.71], [0.748, 6.16, 8.265], [5.502, 10.252, 2.136], [7.391, 2.223, 7.856], [4.625, 7.807, 4.143], [2.235, 10.6, 6.636], [5.535, 5.996, 2.518], [1.157, 3.415, 1.79], [1.761, 0.39, 9.294], [2.234, 4.406, 10.055], [0.116, 8.93, 8.402], [1.493, 7.938, 4.241], [1.498, 0.306, 1.691], [2.792, 5.337, 3.798], [3.001, 8.614, 8.761], [9.805, 10.586, 10.497], [1.758, 6.078, 1.46], [8.234, 4.554, 9.204], [3.567, 2.863, 5.011], [7.805, 1.136, 1.317], [8.511, 3.78, 2.971], [5.396, 3.616, 6.923], [4.561, 7.767, 6.823], [5.713, 3.495, 9.836], [3.827, 10.134, 0.026], [3.287, 5.722, 8.035], [1.346, 8.342, 0.242], [1.507, 8.325, 6.617], [6.673, 3.9, 1.45], [6.317, 0.51, 10.083], [6.523, 10.364, 7.159], [7.187, 7.826, 6.484], [7.508, 4.921, 6.733], [3.977, 1.904, 0.033], [3.239, 8.776, 2.207], [0.209, 3.899, 8.778], [3.979, 6.74, 10.351], [8.584, 0.515, 5.756], [0.085, 2.185, 0.096], [8.015, 6.608, 1.93], [2.782, 2.844, 7.951], [9.456, 3.113, 5.712], [9.931, 6.974, 5.648], [4.536, 1.168, 8.07], [7.634, 9.3, 1.082], [5.81, 5.816, 8.539], [3.862, 4.403, 1.477], [10.405, 5.39, 0.045], [8.14, 9.517, 9.097], [8.827, 9.67, 3.174]], "W": [[7.176, 5.279, 2.708], [6.616, 4.23, 8.46], [1.802, 9.545, 5.137], [4.323, 7.401, 8.638], [1.872, 4.586, 8.071], [2.385, 9.61, 0.931]]}}, "run_times": ["melt and quench on the learned potential PET-MAD-S 1.6 (with VASP's single points, to correct its pressure), 6 runs (100 to 104 atoms): 6,875 to 7,283 s each on 4 vCPUs (AMD EPYC).", "r²SCAN+rVV10 relaxation in VASP, 6 runs (100 to 104 atoms): 207 to 759 s each on 16 vCPUs (AMD EPYC, Intel Xeon).", "r²SCAN response to a field in VASP, 4 runs (100 to 104 atoms): 870 to 2,086 s each on 16 vCPUs (AMD EPYC, Intel Xeon).", "r²SCAN+rVV10 force constants in VASP, 4 runs (100 to 104 atoms): 592 to 766 s each on 16 vCPUs (AMD EPYC).", "r²SCAN+rVV10 elastic constants in VASP, 6 runs (100 to 104 atoms): 664 to 1,507 s each on 16 vCPUs (AMD EPYC, Intel Xeon).", "HSE06 levels in VASP, 4 runs (100 to 104 atoms): 101 to 152 s each on 16 vCPUs (AMD EPYC, Intel Xeon).", "r²SCAN optical spectrum in VASP, 4 runs (100 to 104 atoms): 447 to 815 s each on 16 vCPUs (AMD EPYC)."]}